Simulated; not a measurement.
{"formula": "VCoAl", "space_group": "Cmcm", "property": "optical response and colour of a metal", "method": {"name": "r²SCAN", "program": "dft", "known_error": "In our tests on 21 metals, its reflectance near 633 nm missed the measured one by 4 percentage points in the median, but by 19 to 28 in copper, TiN and AuAl₂, and in an earlier test by 38 in VN."}, "notes": ["The spectrum is that of independent particles, without local fields or spin–orbit coupling. The free electrons' damping isn't calculated, but taken as 0.1 eV. The transitions between bands are smeared by 0.1 eV, and their lifetimes, which would smooth peaks and dips, are left out.", "A reflectance is a flat surface's at normal incidence, and the colour is that of its mirror reflection in daylight. They and ε are means over polarisations. The film is free-standing and has that mean ε, and the sunlight is AM1.5G. The sphere is far smaller than the wavelength, and a value for a range is a mean over photon energy.", "These are the figures of the magnetic order that is given, and can change much with that order. The plasma energy and colour can be far off if the moments are false.", "The lowest plasmon is taken as the first energy at which ε₁ rises through zero with an ε₂ under 2, or under 5 if that zero is sharp. The strongest peak of energy loss can lie far higher. Over 8 eV ε₁ often grazes zero, so the plasmon can be many eV wide, and another zero could have counted. Its energy hasn't been tested against measurement.", "The remaining notes are on the crystal's structure and ground state.", "r²SCAN puts the magnetic metals Cr, Fe and Co too low in energy beside many of their compounds, so one that has been made can seem unstable, most of all where that element is among its competing phases.", "r²SCAN can give a metal moments that are too large, or that the real one lacks, and can choose the wrong order."], "structure": {"cell": {"a": 2.911, "b": 12.526, "c": 3.974}, "sites": [["V", "4c", 0, 0.2428, 0.25], ["Co", "4c", 0, 0.583, 0.25], ["Al", "4c", 0, 0.9207, 0.25]], "relaxed_in": "r²SCAN", "starting_structure": "a calculated one from the Alexandria database"}, "values": {"unscreened_plasma_energy_of_free_electrons_eV": 3.17, "least_unscreened_plasma_energy_over_polarisations_eV": 1.59, "polarisation_of_plasmon_and_onset": "along c", "lowest_plasmon_eV": 19.21, "interband_onset_eV": null, "reflectance_percent": {"450 nm": 50, "550 nm": 53, "633 nm": 57, "650 nm": 58}, "permittivity_at_633_nm": {"ε1": -0.79, "ε2": 22}, "interband_ε2": {"0.5 eV": 55, "0.75 eV": 47, "1 eV": 37, "1.25 eV": 39, "1.5 eV": 34, "2 eV": 22, "3 eV": 18, "5 eV": 10}, "plasmonic_quality_−ε1/ε2_at_633_nm": 0.04, "colour_CIELAB": {"L*": 78, "a*": 2, "b*": 3, "C*": 4}, "sunlight_absorbed_by_an_opaque_piece_percent": 42, "daylight_through_a_10_nm_film_percent": 23, "width_of_hyperbolic_range_eV": 0.0, "absorption_of_a_small_sphere_in_water_um2_per_um3": {"400 to 700 nm": 13, "700 to 1350 nm": 3.8}, "mean_interband_ε2_from_800_to_2500_nm": 42}, "ground_state": {"method": "r²SCAN", "program": "dft", "energy_above_hull_meV_per_atom": 48, "magnetic_order": "antiferromagnetic"}, "notes_on_the_results": {"notes": ["The free electrons' plasma energy is 3.17 eV (3.2 along a, 1.6 along b and 4.2 along c). The plasmon is given for light polarised along c, where the crystal conducts best. That polarisation's ε₁ first rises through zero at 0.98 eV, but with an ε₂ of 37 that is too damped to count as a plasmon. The lowest zero that is sharp, or has little loss, is the plasmon at 19.21 eV.", "For light polarised along c, the ε₂ of the transitions between bands is already over 1 at 0.3 eV, the lowest energy that is looked at, so no onset is given. A clear window, in which it stays under 1 just above the plasmon, is looked for only where the plasmon lies under 5 eV.", "At 633 nm, by axis, ε is −11 + 22i along a, 8.1 + 22i along b and 0.37 + 23i along c. Depending on the polarisation, it reflects 66% along a, 51% along b and 55% along c, a contrast of 15 points.", "The absorption of a small sphere of it in water has no strong, clear peak between 0.5 and 5 eV, but rises to 51 μm² per μm³ by 5 eV. The sphere's plasmon needs ε₁ near −3.5 and a small ε₂.", "From 1.37 eV to 2.85 eV, ε₁ is negative for one polarisation and positive for another, and that is the widest of several such stretches. But to count as hyperbolic it has to be larger in size than ε₂ in both, and no such range is 0.05 eV wide. Within that stretch it comes nearest at 1.92 eV, where ε is −12 + 23i along a, 8.1 + 21i along b and 0.09 + 23i along c."]}, "run_times": {"this_property": ["r²SCAN single point with independent-particle optics (6 atoms, 1,280 k-points, 640-point k-mesh for the optics, 78 bands, k·p interpolation between the k-points, spin-polarised): 2.6 min on 4 vCPUs (AMD EPYC)."]}}